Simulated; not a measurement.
{"formula": "InNpSnCl6", "space_group": "P-31c", "property": "effective masses", "method": {"name": "r²SCAN+rVV10 without spin–orbit coupling or phonons, as the bare bands' conductivity masses, averaged over each edge's carriers at 300 K", "program": "The DFT code and BoltzTraP2 26.3.1"}, "notes": ["A carrier's mass is the harmonic mean over directions.", "The distance to the next band is the least at one k-point, among the states within 0.1 eV of the edge.", "The masses are averaged over magnetic domains.", "A density-of-states mass is that of one band with both spins which would hold as many carriers.", "The moments are held in their order, which a real crystal may have lost at 300 K. Another order, even of nearly the same energy, can halve or double a heavy mass.", "Values are capped at 50 mₑ. A heavier mass is only rough, and the interpolation's noise can make it far too light.", "In reality an actinide's 5f bands are much changed by spin–orbit coupling and by correlation, which are left out, so the figures for any edge that is made of them are only a rough guide.", "Coordinates of k are in the reciprocal axes of the conventional cell.", "The remaining notes are on the crystal's structure and ground state.", "A partly filled 5f shell has several states in r²SCAN, and a calculation can end in one that is up to 0.1 eV per atom above the lowest, with another gap and another ranking of the magnetic orders.", "The ground state's moments on neptunium are the spins alone, without the orbital moments that spin–orbit coupling brings. The real moments on neptunium, and their order, may be quite different, or they may vanish.", "r²SCAN puts the filled 5f levels of neptunium too high and the empty ones too low, so the real gap may be much wider than r²SCAN's, as it was by 1.5 to 2 eV in our tests of three dioxides.", "With spin–orbit coupling a gap in r²SCAN+rVV10 is usually too narrow, so it needn't be nearer the real one than the gap without.", "r²SCAN+rVV10 can choose the wrong magnetic order, or give one to a crystal that really has none."], "caution": "Some of these results are doubtful; see the notes after them.", "values": {"electron_mass_mₑ": "over 50", "electron_masses_by_direction_mₑ": {"in the ab plane": "over 50", "along c": "over 50"}, "electron_density_of_states_mass_mₑ": 13, "effective_density_of_conduction_states_at_300_K_per_cm3": 1.2e+21, "conduction_bottom_at": "near k = (0.5, −0.22, 0.06)", "distance_to_the_next_conduction_band_of_its_spin_eV": 0.0, "distance_to_the_conduction_bottom_of_the_other_spin_eV": 0.6, "hole_mass_mₑ": 37, "hole_masses_by_direction_mₑ": {"in the ab plane": 34, "along c": 42}, "hole_density_of_states_mass_mₑ": 12, "effective_density_of_valence_states_at_300_K_per_cm3": 1e+21, "valence_top_at": "near k = (0.5, −0.22, 0.06)", "distance_to_the_next_valence_band_of_its_spin_eV": 0.0, "distance_to_the_valence_top_of_the_other_spin_eV": 0.9}, "structure": {"cell": {"a": 7.355, "c": 12.536}, "sites": [["In", "2b", 0, 0, 0], ["Np", "2c", "1/3", "2/3", 0.25], ["Sn", "2d", "2/3", "1/3", 0.25], ["Cl", "12i", 0.0087, 0.3701, 0.1289]], "relaxed_in": "r²SCAN+rVV10", "starting_structure": "a calculated one from the Alexandria database"}, "ground_state": {"method": "r²SCAN+rVV10", "program": "dft", "energy_above_hull_meV_per_atom": 115, "magnetic_order": "ferromagnetic", "kind_of_order_is_decided_in_this_method": false}, "notes_on_the_results": {"notes": ["Electrons, whose edge lies at a point near k = (0.5, −0.22, 0.06): 84 mₑ in the ab plane and 83 along c, with a harmonic mean of 84. Their density-of-states mass, that of one band with both spins which would hold as many carriers as all their valleys do, is 13.5 mₑ. At the edge's own wavevector, the next band of its spin lies 0.03 eV higher. Among the states within 0.1 eV of the edge, that vertical distance falls to zero. The other spin's edge lies about 0.60 eV higher.", "HSE06 puts the conduction bottom at Γ, so the electrons' masses may differ from these.", "HSE06 puts the valence top at Γ, so the holes' masses may differ from these.", "The gap of these bands, 1.85 eV, is well under HSE06's, 3.46, so their edges may be other states than the real ones, or have other shapes.", "The interpolation failed our checks on a uniform k-mesh of 108 points, so these masses are from one of 256, with any finer points near the band edges.", "A check of the slopes at some points suggests that the interpolation makes the electrons about 10% too heavy.", "A check of the slopes at some points suggests that the interpolation makes the holes about 11% too heavy.", "The remaining notes are on the crystal's structure and ground state.", "The magnetic order is undecided, since the lowest states are too close to rank with confidence.", "A distortion to a lower symmetry strains the crystal by up to 0.7% and shifts atoms by up to 0.05 Å, which is averaged out in the structure that is given."], "on_the_method": {"known_error": "We have no test on magnets or on bands as narrow as its electrons' and holes', whose masses depend strongly on the functional, and whose real carriers often hop as small polarons."}}, "run_times": {"this_property": ["r²SCAN+rVV10 single point with band energies, 13 runs (18 atoms, 60 k-points, spin-polarised): from 2.0 min (bands at 12 k-points) to 8.1 min (bands at 320 k-points) on 16 vCPUs (Intel Xeon), summing to 49 min.", "BoltzTraP2, band interpolation and Boltzmann transport (18 atoms, 14 bands, 98 irreducible k-points): 5 s on 4 vCPUs (AMD EPYC).", "BoltzTraP2, band interpolation and Boltzmann transport (18 atoms, 14 bands, 552 irreducible k-points): 36 s on 32 vCPUs (AMD EPYC).", "Together these used 13 vCPU-hours."]}}